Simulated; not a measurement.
{"formula": "Gd3(SeO3)4F", "space_group": "P6_3mc", "property": "orbital make-up of the electronic states", "method": {"name": "r²SCAN, with Löwdin's projections of the states", "program": "our DFT code", "known_error": "In our tests on 61 crystals, our DFT code and VASP agreed within 0.05 eV on a centre and 1 point on a share nine times in ten, but another choice of orbitals often changes a share by 10 to 60% of itself, and typically moves a centre by 0.1 eV, or by 0.3 for an early metal's d and 0.7 for a metal's p."}, "notes": ["Our DFT code projects the states on free atoms' orbitals, made orthogonal by Löwdin's method, and our own script averages over energy, so counts and shares are approximate.", "A shell's centre is the mean energy of the middle 80% of its filled states, over all its element's atoms, and its marks are the means around their 10% and 90% points. Its count includes its share of the bonds, so a formally empty shell has one too.", "What a shell has below the lowest energy that is counted, as in the 2s bands of N, O and F, is left out, so its count can be short.", "r²SCAN puts Gd's filled 4f states about 3 eV too high, and its empty ones too low.", "Energies are from the valence-band top, and states are counted down to −12 eV. A shell may have gaps between its marks, so its centre is a mean and needn't be a level. Weight in a distant band can pull a mark far out, and the centre too.", "The shares of the highest filled and the lowest empty state are means over any states that are degenerate with them. Those within 0.3 eV can differ, since a flatter band nearby can outweigh that state.", "The rest of the states lies in shells that aren't named, such as most elements' outer s, or in no orbital, as between the atoms. Most metals' empty p shells aren't projected on, so their neighbours' counts and shares take in part of that weight.", "The d shell of Gd is wide enough to take in part of the neighbours' states, so its weight in the filled states can be too high.", "These states are calculated without spin–orbit coupling, which would split Gd 4f and Se 4p.", "The remaining notes are on the crystal's structure and ground state.", "The gap in r²SCAN is typically 20 to 30% too narrow, by our tests.", "r²SCAN can choose the wrong magnetic order, or give one to a crystal that really has none."], "caution": "The crystal's structure or ground state is in some doubt; see the notes after the results.", "structure": {"cell": {"a": 10.463, "c": 6.916}, "sites": [["Gd", "6c", 0.4624, 0.5376, 0], ["Se", "2b", "1/3", "2/3", 0.4334], ["Se", "6c", 0.1556, 0.8444, 0.769], ["O", "6c", 0.1831, 0.8169, 0.004], ["O", "6c", 0.4177, 0.5823, 0.3224], ["O", "12d", 0.0821, 0.4156, 0.697], ["F", "2b", "1/3", "2/3", 0.9517]], "relaxed_in": "r²SCAN", "starting_structure": "a calculated one from the Materials Project"}, "values": {"filled_shells": {"Gd 5d": {"electrons_per_atom": 1.1, "centre_eV": -3.29, "lower_mark_eV": -6.2, "upper_mark_eV": -0.8}, "Gd 4f": {"electrons_per_atom": 7.1, "centre_eV": -2.57, "lower_mark_eV": -2.8, "upper_mark_eV": -2.1}, "Se 4p": {"electrons_per_atom": 2.1, "centre_eV": -4.57, "lower_mark_eV": -6.1, "upper_mark_eV": -0.9}, "O 2p": {"electrons_per_atom": 4.9, "centre_eV": -2.37, "lower_mark_eV": -5.6, "upper_mark_eV": -0.5}, "F 2p": {"electrons_per_atom": 5.6, "centre_eV": -3.73, "lower_mark_eV": -4.7, "upper_mark_eV": -2.6}}, "shares_within_0.3_eV_of_the_valence_band_top_percent": {"O 2p": 81, "Se 4p": 8, "Gd 5d": 2, "Gd 4f": 1, "F 2p": 1, "the rest": 7}, "shares_within_0.3_eV_of_the_conduction_band_bottom_percent": {"Gd 4f": 89, "Se 4p": 5, "O 2p": 2, "Gd 5d": 1, "the rest": 3}, "shares_of_the_highest_filled_state_percent": {"O 2p": 98, "Gd 4f": 1, "the rest": 1}, "shares_of_the_lowest_empty_state_percent": {"Gd 4f": 51, "Se 4p": 22, "O 2p": 8, "Gd 5d": 6, "the rest": 13}, "other_spins_edge_below_the_valence_band_top_eV": 0.05, "other_spins_edge_above_the_conduction_band_bottom_eV": 0.14, "top_and_bottom_have_opposite_spins": true}, "ground_state": {"method": "r²SCAN", "program": "our DFT code", "energy_above_hull_meV_per_atom": 0, "magnetic_order": "ferromagnetic", "kind_of_order_is_decided_in_this_method": false}, "notes_on_the_results": {"notes": ["The remaining notes are on the crystal's structure and ground state.", "The magnetic order is undecided, since the lowest states are too close to rank with confidence."]}, "run_times": {"this_property": ["Our DFT code, r²SCAN single point with density of states (40 atoms, 36 k-points, 288-point k-mesh for the density of states, spin-polarised): 4.7 min on 16 vCPUs (AMD EPYC)."]}}